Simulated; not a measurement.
{"step": "Si3H8* → SiH3SiH2SiH2* + H*", "covered_by": "PF3*, 3 in the cell, or 2.6 a nm²", "face": "NiSi(111)", "about": "Part of a network of reactions for the thermal atomic layer deposition of NiSi on itself. The slab was cut from the crystal at rev-vdW-DF2's lattice (a = 5.156, b = 3.364, c = 5.600 Å), and is 8.2 Å thick, with its lowest 57% of atoms held and Ni and Si outermost. In rev-vdW-DF2 it had the lowest surface energy, by only 1 to 3%, of 39 endings of 9 low-index faces that aren't polar, each in its smallest cell, at chemical potentials midway between those of the film's equilibria with its two neighbouring solids. In rev-vdW-DF2's tests of this slab with Cl, CO and an adatom, a finer k-mesh than the energies' moved an energy of adsorption by up to 0.01 eV (0.8%), a wider cell (where the site was the same) by 0.009 eV (0.7%), and more held layers by 0.03 eV (2.3%), where the percentages are of those energies' mean size.", "method": "Plane-wave PAW DFT in our DFT code. rev-vdW-DF2 made the structures and vibrations, from starts that learned potentials proposed, and r²SCAN+rVV10, optB88-vdW and RPBE are single points on those structures. optB88-vdW is close kin to rev-vdW-DF2, so their agreement shows little. RPBE has no dispersion, so it binds large fragments too weakly, to the slab and to each other. A star marks what is adsorbed. Energies are electronic, with no zero-point energy unless they say so. PET-MAD ran with D3 dispersion. The slab is Ni42Si48, with its lowest 51 atoms held, in a cell of 1.16 nm² by 25 Å, with a dipole correction. Its k-mesh is 2×2 shifted for structures and 3×3 shifted for energies, which are extrapolated from a Gaussian smearing of 0.2 eV. Each energy had a search for lower electronic states. rev-vdW-DF2's also tested for a magnet, and the other methods have spin only where it found one. In a bond or a structure the slab's atoms are marked (s) and the layer's (l), and z is from the slab's highest atom under the layer alone. Atoms count as bonded within 1.22 times the sum of their covalent radii plus 0.1 Å, and hollows of different stacking aren't told apart. Wavenumbers are with the slab held still, so by the reduced mass the stretch of a bond to one of its atoms is too low, by up to about half where that atom is much the lighter. The layer is held still too, so the stretch of a heavy atom's bond to one of its light atoms can be several times too low. The layer's copies are spectators, and whatever the equation names is added to them. Every structure has that same count, which stay whole on the slab but are arranged anew, and its energy is taken against the layer alone, as its own search arranged it, which needn't be the lowest way. What is added can squeeze the spectators into the rest of a small cell, which can cost more than on a wide face at this coverage. Only a metal atom that is added, bare or in a complex, may bond to spectators, and not if one of its ligands is their like. Any other bond to one counts as another species, and so as another step. Whether such a layer would form, or last at a process's temperature, isn't tested here. Each reactant and product is at its lowest found, in a cell of its own with the whole layer. But Si3H8* was sought by landing the free molecule, so a lower form may lie behind a barrier. A path may pass through such a form, and the values still count from the given one.", "the_layer_alone_in_rev-vdW-DF2": {"copies_by_their_bonds": {"P to 1 Ni": 3}}, "search": "The learned potential PET-MAD began 18 scans and 40 guesses with the bonds half made, tried tops in 112 further arrangements of the spectators, and refined the lowest. DFT tried 2 of its lowest paths, and a lower one may exist. Moves between sites, of the spectators too, are taken to be faster than the step.", "known_errors": ["Against 15 barriers of small molecules on Ru, Rh, Ir and NiAl, derived from measurements (three are those of functionals that match molecular beams, one of them RPBE), the mean absolute error was 0.41 eV (46% of the mean size) in rev-vdW-DF2, 0.50 (55%) in r²SCAN+rVV10, 0.35 (39%) in optB88-vdW and 0.16 (18%) in RPBE. On average rev-vdW-DF2 put the 7 from the gas 0.56 eV (77%) too low, the 5 splittings on the surface 0.29 eV (31%) too low and the 3 recombinations 0.28 eV (22%) too high. In rev-vdW-DF2, 29 differences between them of over 0.2 eV (0.87 on average) were 58% off, and 86% had the right sign. So rev-vdW-DF2 missed our pass mark (0.2 eV and 25%, with differences under 50% off and 85% right in sign). RPBE met it. Trends between faces are barely tested. No measured case had a halogen, a precursor or a large ligand, or was on Mo or a silicide.", "That check is of clean faces. Among spectators only two values were checked, water's binding among O on Ru and CO's barrier to burning among O on Rh (with 0.44 of a layer, against the measured 0.5), and the mean absolute error was 0.18 eV (20% of the mean size) in rev-vdW-DF2, 0.33 (37%) in r²SCAN+rVV10, 0.18 (21%) in optB88-vdW and 0.27 (30%) in RPBE. These are too few for a pass.", "A lower arrangement may exist. A fragment that is no step's reactant has seldom had such a start.", "Of 161 random states and tops on covered faces, a search twice as long from another seed found one lower by over 0.1 eV for 29 (18%), by 1.12 eV at most, and only a higher one for 25. It found one for 1 of the 2 that had none.", "In 14 random cases with no spin in the narrower cells, VASP's r²SCAN+rVV10 gave the saddles' heights over their two ends within 0.008 eV of this program's on average (1.0% of their mean size), and 0.04 eV at worst."], "outcome": "The top is a saddle that was converged on DFT's forces, with a negative curvature along its mode. DFT relaxations from its two sides gave the structures before and after it. Those could stop at 0.05 eV/Å, so either may be a shelf and no true minimum.", "top_above_the_reactants_eV": {"covered": {"rev-vdW-DF2": 0.24, "r²SCAN+rVV10": 0.18, "optB88-vdW": 0.36, "RPBE": 0.51, "range": "0.33 eV, 102% of their mean size (0.18 eV without RPBE)"}, "clean": {"rev-vdW-DF2": -0.02, "r²SCAN+rVV10": -0.21, "optB88-vdW": 0.15, "RPBE": 0.1}}, "top_above_the_free_molecule_eV": {"covered": {"rev-vdW-DF2": -0.25, "r²SCAN+rVV10": -0.38, "optB88-vdW": -0.28, "RPBE": 1.14, "range": "1.52 eV, 297% of their mean size (0.13 eV without RPBE)", "signs": "differ, but only by RPBE's"}, "clean": {"rev-vdW-DF2": -0.62, "r²SCAN+rVV10": -0.84, "optB88-vdW": -0.52, "RPBE": 0.38}}, "top_above_the_products_eV": {"covered": {"rev-vdW-DF2": 1.49, "r²SCAN+rVV10": 1.65, "optB88-vdW": 1.58, "RPBE": 1.6, "range": "0.16 eV, 10% of their mean size (0.16 eV without RPBE)"}, "clean": {"rev-vdW-DF2": 1.2, "r²SCAN+rVV10": 1.26, "optB88-vdW": 1.29, "RPBE": 1.23}}, "reaction_energy_eV": {"covered": {"rev-vdW-DF2": -1.25, "r²SCAN+rVV10": -1.46, "optB88-vdW": -1.21, "RPBE": -1.09, "range": "0.37 eV, 30% of their mean size (0.25 eV without RPBE)", "signs": "agree"}, "clean": {"rev-vdW-DF2": -1.22, "r²SCAN+rVV10": -1.47, "optB88-vdW": -1.14, "RPBE": -1.12}}, "rise_of_the_top_from_the_clean_face_eV": {"rev-vdW-DF2": 0.37, "r²SCAN+rVV10": 0.46, "optB88-vdW": 0.24, "RPBE": 0.77, "range": "0.53 eV, 115% of their mean size (0.22 eV without RPBE)", "signs": "agree"}, "rates": {"about": "By transition-state theory, at kT/h over the highest in free energy of the top and the two sides, with no tunnelling, diffusion or count of equivalent paths. Where two fragments meet, a constant is per site, and is to be multiplied by both coverages. The adsorbate's atoms vibrate harmonically on a rigid slab, with imaginary modes and those under 50 cm⁻¹ raised to that, which understates the entropy of what is loosely bound. They leave out the layer's own vibrations and the entropy of its arrangements.", "°C": [200, 300, 400], "forward": {"rev-vdW-DF2_zero_point_change_to_the_top_eV": -0.09, "rev-vdW-DF2_prefactor_over_the_top_at_300_°C_per_s": "3.1e+12", "log10_rate_constant_per_s": {"rev-vdW-DF2": [10.9, 11.2, 11.4], "r²SCAN+rVV10": [11.4, 11.6, 11.8], "optB88-vdW": [9.5, 10.1, 10.5], "RPBE": [8.0, 8.8, 9.4], "range": [3.4, 2.8, 2.4], "range_without_RPBE": [1.9, 1.5, 1.3]}}, "backward": {"rev-vdW-DF2_zero_point_change_to_the_top_eV": -0.11, "rev-vdW-DF2_prefactor_over_the_top_at_300_°C_per_s": "8.5e+12", "log10_rate_constant_per_s": {"rev-vdW-DF2": [-1.8, 0.8, 2.6], "r²SCAN+rVV10": [-3.5, -0.6, 1.5], "optB88-vdW": [-2.8, 0.0, 2.0], "RPBE": [-3.1, -0.2, 1.8], "range": [1.7, 1.4, 1.1], "range_without_RPBE": [1.7, 1.4, 1.1]}}, "from_the_gas": {"about": "Of an ideal gas that is trapped at every collision, and then either leaves or takes this step, on 15 sites a nm². It assumes a free way to where the path begins, which may be a ready hole in the layer, so the real chance may be orders of magnitude lower.", "collisions_per_site_and_s_at_10_Pa": [8400.0, 7600.0, 7000.0], "log10_chance_per_collision_if_the_way_in_is_free": {"rev-vdW-DF2": [-2.0, -2.5, -2.7], "r²SCAN+rVV10": [-0.8, -1.4, -1.8], "optB88-vdW": [-1.7, -2.2, -2.5], "RPBE": [-16.9, -14.8, -13.2], "range": [16.1, 13.4, 11.4], "range_without_RPBE": [1.2, 1.1, 0.9]}}}, "in_rev-vdW-DF2": {"apart": {"Si3H8*": "no bond to the slab", "H*": "H to 1 Si", "SiH3SiH2SiH2*": "Si to 1 Si"}, "along_the_path": {"before": {"eV_against_the_top_on_the_structures_mesh": -0.07, "parting_Si8–H9_Å": 1.67, "bonded": "Si to 1 Ni and 1 Si; H to 1 Ni; H to 1 Si"}, "top": {"eV_against_the_top_on_the_structures_mesh": 0.0, "parting_Si8–H9_Å": 1.98, "bonded": "Si to 1 Ni and 1 Si; H to 1 Ni; H to 1 Si"}, "after": {"eV_against_the_top_on_the_structures_mesh": -0.27, "parting_Si8–H9_Å": 2.89, "bonded": "Si to 1 Ni and 1 Si; H to 1 Ni and 1 Si; H to 1 Si"}}, "at_the_top": {"bonds_to_the_slab_Å": {"Si8–Ni(s)": [2.26], "Si8–Si(s)": [2.5], "H9–Ni(s)": [1.54], "H11–Si(s)": [1.72]}, "own_bonds_Å": {"Si1–H2": 1.49, "Si1–H3": 1.49, "Si1–H4": 1.5, "Si1–Si5": 2.35, "Si5–H6": 1.5, "Si5–H7": 1.49, "Si5–Si8": 2.35, "Si8–H10": 1.5, "Si8–H11": 1.69}, "bader_charge_e": -0.15, "bader_charges_e": {"Si1": 1.97, "Si5": 1.41, "Si8": 1.13}, "work_function_eV": {"the_layer_alone": 5.04, "with_it": 4.64}, "wavenumbers_cm-1": "474i 41 54 63 83 130 170 199 247 350 401 413 448 477 491 515 625 641 710 731 830 875 886 901 1077 1339 1673 2047 2116 2128 2146 2158 2191", "to_the_nearest_spectators_Å": ["H7–F(l) 2.46", "H9–P(l) 2.81", "Si1–F(l) 3.75"], "structure_Å": "Si1 0.00 0.00 3.35; H2 -0.45 -0.60 4.64; H3 1.44 -0.33 3.12; H4 -0.80 -0.60 2.23; Si5 -0.32 2.33 3.37; H6 -0.12 2.89 4.75; H7 -1.69 2.67 2.90; Si8 1.32 3.27 1.98; H9 2.60 1.93 1.28; H10 2.37 4.00 2.76; H11 0.58 4.71 1.49; Ni(s) 1.93 2.40 -0.02; Si(s) 1.23 4.65 -0.10; F(l) -3.67 4.12 2.78; P(l) 5.21 2.05 2.31; F(l) -3.71 -0.12 2.83"}}, "notes": ["Where a top lies below the reactants or the products, the barrier is only the rise to the higher of those.", "In RPBE the reactant lies above the free molecule at this structure, so barriers and rates from that state mean little there."], "doubts": ["The barrier to getting through the layer from the gas has no estimate here, and may be what limits this step.", "Some of these results are doubtful; see the notes after them."], "notes_on_the_results": {"doubts": ["In rev-vdW-DF2 1 of 6 starts of Si3H8* didn't stay as they were. The lowest of those became SiH3SiHSiH3* + H*, 0.09 eV above the given state, which may be short-lived.", "In rev-vdW-DF2 3 of 5 starts of Si3H8* on the clean face didn't stay as they were. The lowest of those became SiH3SiH2SiH2* + H*, 0.87 eV below the given state, which may be short-lived."]}, "run_times": ["a search for a fragment's layers with the learned potential PET-MAD (126 atoms): 3,081 s on 16 vCPUs (AMD EPYC).", "anneals by molecular dynamics, and relaxations with a learned potential, and not DFT (102 atoms): 28 s on one shared H100.", "relaxations with a learned potential, and not DFT (102 atoms): 2 s on one shared H100.", "rev-vdW-DF2 relaxation of a slab in our DFT code, 4 runs (102 atoms): 90 to 108 s each on 16 vCPUs (AMD EPYC).", "rev-vdW-DF2 single point on a slab in our DFT code, with a search for lower electronic states, 3 runs (102 to 113 atoms): 101 to 438 s each on 16 vCPUs (AMD EPYC, Intel Xeon).", "a search for a fragment's poses with the learned potential PET-MAD (101 atoms): 1,032 s on 16 vCPUs (AMD EPYC).", "a search for a step's saddles with the learned potential PET-MAD, 2 runs (101 to 113 atoms): 1,723 to 2,841 s each on 16 vCPUs (AMD EPYC).", "a search for a fragment's poses among spectators with the learned potential PET-MAD (113 atoms): 1,208 s on 16 vCPUs (AMD EPYC).", "rev-vdW-DF2 search for a saddle and its ends in our DFT code, with the learned potential PET-MAD choosing the steps (113 atoms): 1,037 s on 16 vCPUs (Intel Xeon).", "r²SCAN+rVV10 single point on a slab in our DFT code, with a search for lower electronic states, 2 runs (102 to 113 atoms): 210 to 225 s each on 16 vCPUs (AMD EPYC).", "optB88-vdW single point on a slab in our DFT code, with a search for lower electronic states, 2 runs (102 to 113 atoms): 63 to 111 s each on 16 vCPUs (AMD EPYC, Intel Xeon).", "RPBE single point on a slab in our DFT code, with a search for lower electronic states, 2 runs (102 to 113 atoms): 35 to 51 s each on 16 vCPUs (AMD EPYC).", "rev-vdW-DF2 force constants of an adsorbate by finite differences in our DFT code, 2 runs (113 atoms): 361 to 586 s each on 16 vCPUs (AMD EPYC)."]}